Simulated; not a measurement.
{"step": "Al(C2H5)2(EtCp)* → Al(C2H5)(EtCp)* + C2H5*", "abbreviations": {"EtCp": "ethylcyclopentadienyl, C7H9"}, "face": "NiAl(100)", "about": "Part of a network of reactions for the thermal atomic layer deposition of NiAl on itself. The slab was cut from the crystal at rev-vdW-DF2's lattice (a = 2.881 Å), and is 8.6 Å thick, with its lowest 57% of atoms held and Al outermost. In rev-vdW-DF2 its surface energy is 26% above that of the lowest face that was tried, (110), at chemical potentials midway between those of the film's equilibria with its two neighbouring solids. In rev-vdW-DF2's tests of this slab with Cl, CO and an adatom, a finer k-mesh than the energies' moved an energy of adsorption by up to 0.02 eV (1.4%), a wider cell (where the site was the same) by 0.007 eV (0.4%), and more held layers by 0.03 eV (1.9%), where the percentages are of those energies' mean size.", "method": "Plane-wave PAW DFT in our DFT code. rev-vdW-DF2 made the structures and vibrations, from starts that learned potentials proposed, and r²SCAN+rVV10, optB88-vdW and RPBE are single points on those structures. optB88-vdW is close kin to rev-vdW-DF2, so their agreement shows little, and RPBE has no dispersion, so it binds large fragments too weakly. A star marks what is adsorbed. Each fragment is alone in its cell on a clean face, where a film that grows is crowded and rough. Energies are electronic, with no zero-point energy unless they say so. The slab is Al72Ni54, with its lowest 72 atoms held, in a cell of 1.49 nm² by 27.5 Å, with a dipole correction. Its k-mesh is 2×2 shifted for structures and 3×3 shifted for energies, which are extrapolated from a Gaussian smearing of 0.2 eV. Each energy had a search for lower electronic states. rev-vdW-DF2's also tested for a magnet, and the other methods have spin only where it found one. Wavenumbers are with the slab held still, so by the reduced mass the stretch of a bond to one of its atoms is too low, by up to about half where that atom is much the lighter. Reactants and products are each at their lowest found, and apart, from runs that aren't among those timed here. Free molecules and solids were relaxed in rev-vdW-DF2 too, in cells and meshes of their own, and each method has one cutoff for them and the slab. Atoms count as bonded within 1.22 times the sum of their covalent radii plus 0.1 Å, and hollows of different stacking aren't told apart.", "search": "The learned potential PET-MAD began 18 scans and 40 guesses with the bonds half made, and refined the lowest, which it also tried at 24 other places. Another learned potential climbed from 32 copies of the lowest tops. DFT tried 2 of the lowest paths, and a lower one may exist. Moves between sites and conformers are taken to be faster than the step. One calculator jumped between all these structures, which is the likely cause of any warning on its trajectory's energy.", "known_errors": ["Against 15 barriers of small molecules on Ru, Rh, Ir and NiAl, derived from measurements (three are those of functionals that match molecular beams, one of them RPBE), the mean absolute error was 0.41 eV (46% of the mean size) in rev-vdW-DF2, 0.50 (55%) in r²SCAN+rVV10, 0.35 (39%) in optB88-vdW and 0.16 (18%) in RPBE. On average rev-vdW-DF2 put the 7 from the gas 0.56 eV (77%) too low, the 5 splittings on the surface 0.29 eV (31%) too low and the 3 recombinations 0.28 eV (22%) too high. In rev-vdW-DF2, 29 differences between them of over 0.2 eV (0.87 on average) were 58% off, and 86% had the right sign. So rev-vdW-DF2 missed our pass mark (0.2 eV and 25%, with differences under 50% off and 85% right in sign). RPBE met it. Trends between faces are barely tested. No measured case had a halogen, a precursor or a large ligand, or was on Mo or a silicide.", "In all 26 whole reactions that were checked against tabulated enthalpies (of metal halides, carbonyls and RuO₄), all four methods put the way from the gaseous precursor to the film too far uphill, by a mean 1.6 to 1.9 eV a molecule (47% to 57% of the mean size). Their spread doesn't show this error, and how it's shared among the steps is unknown.", "A random 162 steps were searched again on PET-MAD alone, about three times as hard and from another seed. In rev-vdW-DF2 its top was over 0.1 eV lower (about 14% of a typical barrier) in 24, and that much higher in 11. Only 10 of the lower ones were converged saddles that lead to the products, and those were at most 0.5 eV lower.", "As a test of the program alone, VASP made r²SCAN+rVV10 single points on the same structures for 1099 steps of smaller fragments without spin. Its barriers differed from our DFT code's by a mean 0.004 eV (0.6% of their mean size), and by at most 0.03."], "outcome": "The top is a saddle that was converged on DFT's forces, with a negative curvature along its mode. DFT relaxations from its two sides gave the structures before and after it. Those could stop at 0.05 eV/Å, so either may be a shelf and no true minimum.", "top_above_the_reactants_eV": {"r²SCAN+rVV10": 0.58, "RPBE": 0.61}, "top_above_the_free_molecule_eV": {"r²SCAN+rVV10": -2.46, "optB88-vdW": -2.45, "RPBE": -0.28, "signs": "agree"}, "reaction_energy_eV": {"rev-vdW-DF2": -0.35, "r²SCAN+rVV10": -0.25, "optB88-vdW": -0.37, "RPBE": -0.52, "range": "0.27 eV, 72% of their mean size (0.12 eV without RPBE)", "signs": "agree"}, "rates": {"about": "By transition-state theory, at kT/h over the highest in free energy of the top and the two sides, with no tunnelling, diffusion or count of equivalent paths. Where two fragments meet, a constant is per site, and is to be multiplied by both coverages. The adsorbate's atoms vibrate harmonically on a rigid slab, with imaginary modes and those under 50 cm⁻¹ raised to that, which understates the entropy of what is loosely bound.", "°C": [200, 300, 400], "forward": {"rev-vdW-DF2_zero_point_change_to_the_top_eV": -0.04, "rev-vdW-DF2_prefactor_over_the_top_at_300_°C_per_s": "7.4e+12", "log10_rate_constant_per_s": {"rev-vdW-DF2": [7.5, 8.5, 9.2], "r²SCAN+rVV10": [7.2, 8.2, 8.9], "optB88-vdW": [7.5, 8.5, 9.2], "RPBE": [6.8, 7.9, 8.7], "range": [0.7, 0.6, 0.5], "range_without_RPBE": [0.3, 0.3, 0.3]}}, "backward": {"rev-vdW-DF2_zero_point_change_to_the_top_eV": -0.03, "rev-vdW-DF2_prefactor_over_the_top_at_300_°C_per_s": "1.2e+12", "log10_rate_constant_per_s": {"rev-vdW-DF2": [2.9, 4.5, 5.7], "r²SCAN+rVV10": [3.5, 5.0, 6.1], "optB88-vdW": [2.6, 4.3, 5.4], "RPBE": [0.4, 2.4, 3.9], "range": [3.1, 2.6, 2.2], "range_without_RPBE": [0.9, 0.7, 0.7]}}, "from_the_gas": {"about": "Of an ideal gas that is trapped at every collision, and then either leaves or takes this step, on 15 sites a nm².", "collisions_per_site_and_s_at_10_Pa": [6000.0, 5500.0, 5100.0], "log10_chance_per_collision": {"rev-vdW-DF2": [0.0, 0.0, 0.0], "r²SCAN+rVV10": [0.0, 0.0, 0.0], "optB88-vdW": [0.0, 0.0, 0.0], "RPBE": [-3.9, -4.6, -5.0], "range": [3.9, 4.6, 5.0], "range_without_RPBE": [0.0, 0.0, 0.0]}}}, "in_rev-vdW-DF2": {"apart": {"Al(C2H5)2(EtCp)*": "Al to 2 Al; C to 1 Al (×5)", "Al(C2H5)(EtCp)*": "Al to 2 Al; C to 1 Al (×4)", "C2H5*": "C to 1 Al"}, "along_the_path": {"before": {"eV_against_the_top_on_the_structures_mesh": -0.45, "parting_Al1–C9_Å": 2.31, "bonded": "Al to 2 Al; C to 1 Al (×5)"}, "top": {"eV_against_the_top_on_the_structures_mesh": 0.0, "parting_Al1–C9_Å": 3.56, "bonded": "Al to 1 Al; C to 2 Al; C to 1 Al (×4)"}, "after": {"eV_against_the_top_on_the_structures_mesh": -0.87, "parting_Al1–C9_Å": 4.49, "bonded": "Al to 2 Al; C to 1 Al (×5)"}}, "at_the_top": {"bonds_to_the_slab_Å": {"Al1–Al(s)": [2.61], "C9–Al(s)": [2.25, 2.27], "C23–Al(s)": [2.07], "C26–Al(s)": [2.04], "C28–Al(s)": [2.04], "C30–Al(s)": [2.04]}, "own_bonds_Å": {"Al1–C2": 1.99, "C2–C5": 1.53, "C9–C12": 1.53, "C16–C20": 1.53, "C20–C23": 1.53, "Al1–C24": 2.02, "C23–C24": 1.54, "C24–C26": 1.54, "C26–C28": 1.56, "C23–C30": 1.56, "C28–C30": 1.56}, "bader_charge_e": "not given, as its basins were doubtful", "work_function_eV": {"clean": 4.24, "with_it": 4.05}, "largest_move_of_a_slab_atom_Å": 0.17, "wavenumbers_cm-1": "91i 43 66 68 84 97 106 112 126 143 160 182 195 202 212 217 225 251 260 316 326 351 355 392 470 487 531 553 564 570 650 688 744 783 819 853 876 883 901 914 923 931 944 967 983 986 992 1009 1025 1045 1088 1107 1129 1146 1154 1161 1171 1194 1204 1207 1265 1287 1337 1351 1358 1364 1384 1406 1425 1430 1432 1442 1447 1447 2631 2783 2823 2848 2880 2885 2889 2898 2901 2911 2930 2941 2955 2958 2960 2973 3003 3006 3014"}}, "notes": ["Whatever has over nine atoms other than H is in a wider cell than the rest. Each energy is taken against its own cell's clean slab.", "No barrier was sought between the gas and its adsorbed state."], "doubts": ["Some of these results are doubtful; see the notes after them."], "notes_on_the_results": {"doubts": ["Al(C2H5)2(EtCp)* has a ring that lies on the slab, and holds its Al by only one carbon, so it's well on the way to splitting.", "Al(C2H5)(EtCp)* has a ring that lies on the slab, and holds its Al by only one carbon, so it's well on the way to splitting."]}, "run_times": ["a search for a fragment's poses with the learned potential PET-MAD (157 atoms): 1,675 s on 16 vCPUs (AMD EPYC).", "a search for a step's saddles with the learned potential PET-MAD (157 atoms): 2,227 s on 16 vCPUs (AMD EPYC).", "rev-vdW-DF2 search for a saddle and its ends in our DFT code, with the learned potential PET-MAD choosing the steps, 2 runs (157 atoms): 645 to 7,032 s each on 16 vCPUs (Intel Xeon).", "rev-vdW-DF2 relaxation of a slab in our DFT code (126 atoms): 69 s on 16 vCPUs (Intel Xeon).", "rev-vdW-DF2 single point on a slab in our DFT code, with a search for lower electronic states, 2 runs (126 atoms): 41 to 721 s each on 16 vCPUs (AMD EPYC).", "r²SCAN+rVV10 single point on a slab in our DFT code, with a search for lower electronic states, 2 runs (126 to 157 atoms): 311 to 914 s each on 16 vCPUs (Intel Xeon).", "optB88-vdW single point on a slab in our DFT code, with a search for lower electronic states, 2 runs (126 to 157 atoms): 223 to 259 s each on 16 vCPUs (Intel Xeon).", "RPBE single point on a slab in our DFT code, with a search for lower electronic states, 2 runs (126 to 157 atoms): 74 to 196 s each on 16 vCPUs (AMD EPYC, Intel Xeon).", "searches for saddles and their ends with a learned potential, and not DFT (157 atoms): 21 s on one shared H100.", "a run of our DFT code that needed more memory (157 atoms): 910 s on 16 vCPUs (AMD EPYC).", "rev-vdW-DF2 single point on a slab in our DFT code, with a search for lower electronic states (157 atoms): 300 s on 32 vCPUs (AMD EPYC).", "rev-vdW-DF2 force constants of an adsorbate by finite differences in our DFT code, 6 runs (157 atoms): 883 to 3,012 s each on 16 vCPUs (AMD EPYC, Intel Xeon)."]}